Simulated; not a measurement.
{"material": "amorphous SiO₂/largely crystalline HfO₂ with an oxide layer of 75% Tb and 25% Y", "family": "dipole layers between amorphous silica and largely crystalline hafnia", "design": {"dopant": "Tb", "codopant": "Y", "share": 25}, "added_cations_1e14_per_cm2": {"Tb": 5.44, "Y": 1.81}, "method": "Learned potentials made this structure. NEP89 quenched the two films, and PET-MAD relaxed them, and then, with every mass set to 25 u, melted the middle of the stack at 5000 K, held it at 3200 K for 4.5 ps, cooled it to 1400 K in 9 ps and then to 100 K, and relaxed it. r²SCAN in our DFT code at 500 eV (PAW, Γ point, dipole correction) then relaxed it for up to 12 steps, towards 0.12 eV/Å. Atoms tagged 0 stayed where the potentials put them, and those tagged 2 moved as one body. The undoped stacks' and crystalline oxides' values were calculated beforehand in our DFT code, with the same PAW files. A threshold shift is the vacuum step of a blank, which is the same stack with a layer of HfO₂, less this stack's. The learned potential is poor for open 4f shells, so it melted Y in place of Tb, and only the DFT relaxation tells the two apart. There Tb is trivalent, with its 4f electrons held in the core, so their levels are left out of the gap.", "check_against_measurements": "This method missed its check: for six elements, differences between mean shifts were 0.32 V off, where 0.25 was allowed and predicting no change gives 0.44. That supports a large change's direction, and not its size. The other quantities are unchecked. No measured shift was compared for Tb. Measured with Y alone, in other stacks: −0.14 V for 0.1 nm of its oxide, and −0.22 V for 0.7 nm (Zheng et al., IEEE Transactions on Electron Devices, 2022).", "limits": "There is no silicon channel, gate metal or fixed charge, and the layer was put at the interface by hand. The potentials have no explicit long-range electrostatics. PET-MAD's energies favour large dipoles more than r²SCAN's do, so it probably exaggerates differences between layers. The slab's free faces can set its gap. The melt's height is fixed by an assumed volume for each oxide, which the added thickness mostly repeats.", "note": "This is one small glass. Its step scatters from glass to glass by 0.6 to 1.2 V, depending on the layer, so only the mean of many is a prediction. A state's shares are as our DFT code divides it among the atoms, and another division would give other shares.", "caution": "Some of these results are doubtful; see the notes after them.", "zero_of_the_shifts": "The blank only adds HfO₂ to HfO₂, which should shift nothing, yet its vacuum step lies 0.26 ± 0.05 V from that of the stack with no layer, for an unknown cause. So the zero of these shifts is unsure by about that much, and those from the blank were mostly more negative than the measured ones.", "threshold_shift_of_all_cells_V": {"mean": -0.45, "standard_error": 0.07, "cells": 126, "mean_from_the_stack_with_no_layer": -0.193}, "r2SCAN": {"vacuum_step_hafnia_less_silica_eV": -0.538, "slab_gap_eV": 4.248, "highest_filled_state_shares": {"O": 0.94, "Si": 0.0, "Hf": 0.03, "Y": 0.02, "Tb": 0.01}, "lowest_empty_state_shares": {"O": 0.6, "Si": 0.1, "Hf": 0.16, "Y": 0.04, "Tb": 0.09}, "threshold_shift_V": -1.054, "largest_force_left_eV_per_angstrom": 0.111, "dopants": {"Tb": {"effective_coordination_number": 5.68, "oxygen_bond_angstrom": 2.308, "share_of_its_oxygens_on_Si": 0.28, "share_of_its_oxygens_on_Hf": 0.64}, "Y": {"effective_coordination_number": 4.98, "oxygen_bond_angstrom": 2.248, "share_of_its_oxygens_on_Si": 0.17, "share_of_its_oxygens_on_Hf": 0.67}}, "Si_O_Si_bridges": 45, "oxygens_on_one_Si": 6, "O_O_bonds": 0}, "structure_from_the_learned_potentials": {"cell_angstrom": [10.5, 10.5, 29.0], "elements": "O O O Si O O Si O O Si Si Si O O Si Si O Si O Si O Si Si Si O O Si O Si O O O Si Si O O Si O O Si O O Si O O O O O O O O O O Si O Si Si O O Si O O O O O O O O Si O O O O O O O Hf Hf Hf Hf Hf Hf O Hf O Hf O O O O Hf O Hf O O O Hf O O Hf O O O O O O Hf Hf O O O O Hf Hf O O O O O O O O O O Hf O O O O O Hf Hf Hf Hf O Hf O Hf O O O O O Hf Y O O O O O O Tb O O Y O Tb O Tb Tb Tb O O Tb", "tags": "10010000100000111011110111110010001010000100001011110011000110000111010121122221211111121222112222112211111121212121211121222121221122221212122111111111111111111111", "positions_angstrom": [[8.66, 0.594, 13.438], [1.394, 6.51, 7.329], [8.62, 4.161, 5.072], [1.388, 4.611, 11.969], [8.257, 10.079, 8.612], [5.277, 7.773, 5.544], [3.845, 8.242, 6.112], [9.301, 0.424, 6.51], [4.778, 8.397, 10.092], [4.896, 7.31, 8.822], [1.675, 0.043, 8.697], [8.517, 4.153, 8.2], [9.757, 8.275, 7.243], [2.667, 0.768, 7.66], [8.199, 9.849, 10.279], [6.806, 2.119, 10.948], [5.893, 0.773, 14.937], [6.628, 7.547, 6.398], [4.204, 6.153, 9.783], [2.129, 0.271, 11.855], [3.999, 2.258, 9.803], [8.519, 7.368, 12.007], [4.367, 3.67, 6.115], [3.815, 7.336, 10.949], [9.566, 10.114, 11.132], [10.342, 3.949, 11.888], [8.87, 4.368, 11.313], [10.215, 7.351, 11.934], [2.022, 5.938, 5.947], [6.277, 7.185, 7.964], [7.897, 8.285, 10.743], [3.202, 4.806, 5.98], [3.911, 0.792, 6.65], [8.727, 9.536, 7.161], [6.517, 2.617, 9.438], [3.847, 7.892, 7.716], [9.953, 10.455, 12.717], [3.892, 2.138, 5.692], [4.679, 3.568, 7.704], [0.535, 7.675, 8.05], [0.061, 2.708, 6.241], [7.956, 3.016, 11.709], [7.195, 4.681, 5.742], [7.486, 8.92, 6.33], [1.434, 8.998, 8.294], [0.747, 5.16, 5.23], [10.372, 9.276, 13.783], [3.81, 9.864, 5.869], [10.422, 7.248, 9.447], [7.142, 0.528, 10.844], [8.236, 5.734, 11.953], [3.362, 1.312, 12.233], [7.202, 4.192, 7.28], [10.064, 4.243, 5.891], [7.814, 7.917, 13.355], [0.783, 6.939, 10.754], [5.148, 2.332, 8.632], [7.341, 6.294, 5.681], [0.371, 0.977, 8.496], [3.882, 2.592, 11.377], [2.123, 0.095, 10.254], [2.702, 7.331, 5.357], [9.688, 4.899, 7.343], [8.979, 2.593, 8.316], [5.714, 4.137, 5.264], [1.272, 5.424, 10.558], [2.752, 3.686, 11.744], [8.591, 4.657, 9.729], [9.943, 1.676, 7.365], [0.755, 0.917, 12.433], [5.21, 1.019, 7.646], [2.601, 9.623, 12.85], [10.027, 0.74, 23.928], [6.628, 3.224, 16.155], [10.156, 4.401, 20.265], [1.278, 3.133, 21.912], [3.03, 4.55, 22.393], [1.278, 1.887, 23.5], [8.283, 7.132, 23.503], [1.294, 8.539, 19.812], [6.53, 4.551, 22.393], [8.015, 1.319, 19.997], [6.552, 4.538, 20.275], [8.234, 8.68, 19.353], [4.563, 2.578, 17.745], [4.96, 3.389, 19.646], [6.079, 1.786, 19.729], [8.289, 8.381, 21.921], [8.721, 5.155, 17.439], [1.279, 5.66, 22.113], [10.03, 9.796, 22.406], [1.281, 8.382, 21.92], [0.781, 2.729, 19.815], [2.192, 7.741, 10.95], [10.034, 8.428, 23.882], [3.029, 8.43, 23.876], [8.279, 1.885, 23.498], [3.027, 3.183, 23.868], [3.713, 7.674, 18.277], [8.408, 4.913, 19.498], [10.028, 3.181, 23.873], [4.778, 0.412, 22.109], [1.138, 9.086, 17.951], [3.616, 2.752, 15.338], [2.534, 0.474, 16.31], [1.358, 6.624, 19.109], [4.904, 8.992, 19.484], [4.852, 4.097, 16.256], [4.781, 5.664, 22.105], [8.028, 0.078, 18.479], [6.527, 3.181, 23.864], [2.527, 2.072, 19.166], [3.027, 9.798, 22.402], [9.088, 3.059, 16.787], [3.034, 5.987, 23.921], [4.689, 10.033, 17.852], [8.281, 0.408, 22.114], [6.662, 8.455, 15.759], [10.022, 1.422, 20.282], [5.477, 5.868, 15.445], [3.029, 0.742, 23.924], [9.12, 3.576, 14.951], [1.277, 0.41, 22.115], [4.776, 3.138, 21.91], [6.528, 9.799, 22.402], [6.421, 7.727, 18.9], [6.531, 5.988, 23.921], [3.023, 9.478, 20.268], [8.285, 3.133, 21.912], [8.282, 5.661, 22.109], [2.507, 2.333, 17.163], [3.141, 5.742, 18.585], [4.777, 1.888, 23.494], [4.782, 7.134, 23.5], [10.03, 5.986, 23.926], [10.03, 4.548, 22.398], [3.78, 8.788, 15.022], [1.281, 7.133, 23.504], [1.56, 7.555, 15.937], [6.532, 8.43, 23.873], [8.806, 8.223, 17.207], [4.78, 8.386, 21.917], [6.526, 0.741, 23.922], [2.856, 8.992, 16.837], [6.874, 6.748, 17.037], [5.488, 2.578, 11.873], [4.188, 7.12, 12.474], [1.577, 5.638, 13.171], [0.481, 2.81, 17.628], [3.227, 4.546, 20.183], [10.0, 9.317, 20.267], [3.825, 0.608, 14.463], [8.277, 2.935, 18.75], [5.108, 5.066, 18.144], [7.56, 2.291, 14.239], [6.65, 9.783, 20.355], [1.805, 7.768, 13.766], [8.374, 1.221, 16.131], [10.462, 6.892, 17.375], [5.551, 7.611, 14.14], [6.255, 1.07, 17.182], [9.019, 6.814, 19.401], [2.71, 4.515, 17.126], [8.466, 9.523, 15.22]]}, "structure_after_r2SCAN": {"cell_angstrom": [10.5, 10.5, 29.0], "elements": "O O O Si O O Si O O Si Si Si O O Si Si O Si O Si O Si Si Si O O Si O Si O O O Si Si O O Si O O Si O O Si O O O O O O O O O O Si O Si Si O O Si O O O O O O O O Si O O O O O O O Hf Hf Hf Hf Hf Hf O Hf O Hf O O O O Hf O Hf O O O Hf O O Hf O O O O O O Hf Hf O O O O Hf Hf O O O O O O O O O O Hf O O O O O Hf Hf Hf Hf O Hf O Hf O O O O O Hf Y O O O O O O Tb O O Y O Tb O Tb Tb Tb O O Tb", "tags": "10010000100000111011110111110010001010000100001011110011000110000111010121122221211111121222112222112211111121212121211121222121221122221212122111111111111111111111", "positions_angstrom": [[8.811, 0.275, 13.324], [1.394, 6.51, 7.329], [8.62, 4.161, 5.072], [1.39, 4.465, 11.912], [8.257, 10.079, 8.612], [5.277, 7.773, 5.544], [3.845, 8.242, 6.112], [9.301, 0.424, 6.51], [4.765, 8.339, 10.127], [4.896, 7.31, 8.822], [1.675, 0.043, 8.697], [8.517, 4.153, 8.2], [9.757, 8.275, 7.243], [2.667, 0.768, 7.66], [8.255, 9.763, 10.26], [6.834, 2.025, 10.912], [6.265, 0.314, 14.807], [6.628, 7.547, 6.398], [4.228, 6.098, 9.718], [2.273, 0.124, 11.815], [4.009, 2.234, 9.791], [8.548, 7.234, 11.909], [4.367, 3.67, 6.115], [3.813, 7.216, 10.924], [9.685, 9.937, 11.028], [10.334, 3.854, 11.812], [8.856, 4.279, 11.29], [10.202, 7.126, 11.843], [2.022, 5.938, 5.947], [6.277, 7.185, 7.964], [7.92, 8.186, 10.671], [3.202, 4.806, 5.98], [3.911, 0.792, 6.65], [8.727, 9.536, 7.161], [6.538, 2.553, 9.416], [3.847, 7.892, 7.716], [10.12, 10.191, 12.629], [3.892, 2.138, 5.692], [4.679, 3.568, 7.704], [0.535, 7.675, 8.05], [0.061, 2.708, 6.241], [7.989, 2.908, 11.664], [7.195, 4.681, 5.742], [7.486, 8.92, 6.33], [1.434, 8.998, 8.294], [0.747, 5.16, 5.23], [10.584, 9.0, 13.651], [3.81, 9.864, 5.869], [10.435, 7.149, 9.408], [7.209, 0.441, 10.853], [8.166, 5.615, 11.946], [3.468, 1.185, 12.198], [7.202, 4.192, 7.28], [10.064, 4.243, 5.891], [7.91, 7.821, 13.258], [0.802, 6.78, 10.693], [5.148, 2.332, 8.632], [7.341, 6.294, 5.681], [0.371, 0.977, 8.496], [3.92, 2.497, 11.377], [2.208, 0.046, 10.212], [2.702, 7.331, 5.357], [9.688, 4.899, 7.343], [8.979, 2.593, 8.316], [5.714, 4.137, 5.264], [1.32, 5.276, 10.489], [2.753, 3.54, 11.739], [8.569, 4.647, 9.724], [9.943, 1.676, 7.365], [0.884, 0.706, 12.403], [5.21, 1.019, 7.646], [2.827, 9.44, 12.709], [10.396, 0.253, 23.703], [6.914, 2.859, 16.017], [10.525, 3.964, 20.055], [1.647, 2.646, 21.687], [3.399, 4.064, 22.169], [1.647, 1.401, 23.275], [8.652, 6.646, 23.278], [1.622, 8.11, 19.601], [6.899, 4.065, 22.168], [8.414, 0.882, 19.797], [6.915, 4.101, 20.052], [8.588, 8.236, 19.111], [4.857, 2.189, 17.552], [5.322, 2.973, 19.437], [6.476, 1.387, 19.43], [8.658, 7.895, 21.696], [9.044, 4.739, 17.243], [1.648, 5.174, 21.888], [10.4, 9.31, 22.181], [1.65, 7.896, 21.695], [1.137, 2.286, 19.604], [2.191, 7.607, 10.903], [10.403, 7.942, 23.658], [3.398, 7.944, 23.651], [8.648, 1.399, 23.273], [3.396, 2.696, 23.644], [4.1, 7.228, 18.065], [8.779, 4.501, 19.314], [10.397, 2.695, 23.649], [5.147, -0.074, 21.884], [1.507, 8.73, 17.77], [3.957, 2.355, 15.123], [2.892, 0.089, 16.126], [1.705, 6.212, 18.875], [5.269, 8.518, 19.314], [5.132, 3.718, 16.061], [5.15, 5.178, 21.88], [8.406, -0.346, 18.264], [6.896, 2.695, 23.639], [2.86, 1.603, 18.945], [3.396, 9.312, 22.177], [9.444, 2.683, 16.602], [3.403, 5.501, 23.697], [5.023, 9.611, 17.713], [8.65, -0.078, 21.889], [6.85, 8.026, 15.713], [10.406, 0.963, 20.074], [5.771, 5.456, 15.225], [3.398, 0.256, 23.7], [9.405, 3.226, 14.764], [1.646, -0.076, 21.89], [5.145, 2.652, 21.685], [6.898, 9.313, 22.177], [6.79, 7.237, 18.757], [6.9, 5.502, 23.696], [3.38, 8.991, 20.061], [8.654, 2.646, 21.687], [8.651, 5.175, 21.885], [2.835, 1.925, 16.962], [3.469, 5.321, 18.376], [5.146, 1.402, 23.269], [5.151, 6.648, 23.275], [10.399, 5.5, 23.701], [10.4, 4.061, 22.173], [4.055, 8.465, 14.842], [1.65, 6.647, 23.279], [1.947, 7.166, 15.817], [6.901, 7.944, 23.649], [9.109, 7.788, 16.997], [5.149, 7.9, 21.693], [6.896, 0.255, 23.697], [3.23, 8.627, 16.708], [7.164, 6.273, 16.869], [5.529, 2.484, 11.84], [4.168, 6.884, 12.428], [1.574, 5.47, 13.118], [0.837, 2.421, 17.418], [3.568, 4.103, 19.957], [10.335, 8.878, 20.051], [4.174, 0.244, 14.286], [8.689, 2.523, 18.575], [5.443, 4.665, 17.938], [7.802, 1.98, 14.13], [7.014, 9.348, 20.125], [2.057, 7.555, 13.677], [8.674, 0.896, 15.991], [10.784, 6.446, 17.14], [5.768, 7.263, 14.019], [6.566, 0.701, 17.084], [9.437, 6.39, 19.172], [3.038, 4.123, 16.905], [8.599, 9.224, 15.123]]}, "notes_on_the_results": {"known_limit": "Where our DFT code holds a lanthanide's 4f shell in the core, it uses pslibrary's PAW files with an added f projector. That projector was set by agreement with VASP, so a repeat in VASP isn't wholly independent. "}, "run_times": ["melt and quench of 2 cells with the learned potential PET-MAD, 64 runs (164 atoms): 2,499 to 4,549 s each on 4 vCPUs (AMD EPYC, Intel Xeon).", "r²SCAN relaxation in our DFT code, 127 runs (164 atoms): 147 to 1,082 s each on 16 vCPUs (AMD EPYC, Intel Xeon).", "HSE06 single point in our DFT code, 4 runs (164 atoms): 562 to 1,181 s each on 16 vCPUs (AMD EPYC, Intel Xeon)."]}